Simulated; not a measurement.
{"formula": "C3H7CdNO6", "space_group": "Pna2_1", "property": "Bader charges", "method": {"name": "r²SCAN+rVV10, with Bader's analysis of the density", "program": "our DFT code", "known_error": "In our tests on over 100 crystals, our DFT code's and VASP's mean charges of an element differed by 0.01 e in the median, and by about 0.3 e at most, in perchlorates, where our DFT code's match a calculation with all the electrons."}, "notes": ["Sites are numbered by element in the order of the structure's list, and are given only where an element's atoms differ by 0.05 e or more.", "A Bader charge is not an oxidation state: in a salt it's usually smaller, and in an alloy it also counts how the atoms share the space.", "Our own script averages the atoms' charges, and gives any maximum of the density on a bond between two like atoms of a non-metal or metalloid to those atoms.", "The remaining notes are on the crystal's structure and ground state.", "The gap in r²SCAN+rVV10 is typically 20 to 30% too narrow, by our tests."], "structure": {"cell": {"a": 6.931, "b": 9.485, "c": 10.569}, "sites": [["N", "4a", 0.1643, 0.1353, -0.0029], ["H", "4a", 0.0635, 0.2342, 0.3648], ["H", "4a", 0.0225, 0.1092, 0.0177], ["H", "4a", 0.174, 0.1747, 0.9068], ["H", "4a", 0.1269, 0.7655, 0.0703], ["H", "4a", 0.2185, 0.2046, 0.0623], ["H", "4a", 0.2448, 0.0444, 0.0036], ["H", "4a", 0.1974, 0.9753, 0.3414], ["Cd", "4a", 0.0998, 0.4934, 0.2076], ["C", "4a", 0.0538, 0.7936, 0.7982], ["C", "4a", 0.2051, 0.4676, 0.9236], ["C", "4a", 0.2392, 0.7905, 0.1414], ["O", "4a", 0.0273, 0.4672, 0.9061], ["O", "4a", 0.0803, 0.7122, 0.7052], ["O", "4a", 0.1486, 0.9022, 0.8231], ["O", "4a", 0.17, 0.4031, 0.6237], ["O", "4a", 0.2368, 0.2048, 0.7307], ["O", "4a", 0.2151, 0.9582, 0.5312]], "relaxed_in": "r²SCAN+rVV10", "starting_structure": "a measured one from the Crystallography Open Database"}, "values": {"mean_charges_e": {"N": -1.18, "H": 0.32, "Cd": 1.41, "C": 1.71, "O": -1.26}, "charges_of_unlike_sites_e": {"H1": 0.05, "H2": 0.52, "H3": 0.5, "H4": 0.05, "H5": 0.49, "H6": 0.52, "H7": 0.08}, "mean_basin_volumes_Å3": {"N": 15.1, "H": 4.2, "Cd": 14.5, "C": 6.1, "O": 15.9}}, "ground_state": {"method": "r²SCAN+rVV10", "program": "our DFT code", "energy_above_hull_meV_per_atom": 101, "magnetic_order": "none"}, "run_times": {"this_property": ["Our DFT code, r²SCAN+rVV10 single point with Bader charges (72 atoms, 60 k-points): 54 s on 16 vCPUs (AMD EPYC)."]}}